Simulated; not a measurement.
{"formula": "InI", "space_group": "Cmcm", "property": "an insulator's quasiparticle gap, as photoemission measures it", "method": {"name": "G₀W₀, starting from the crystal as relaxed in r²SCAN+rVV10", "program": "dft", "settings": {"start": "PBE"}, "as_run": ["G₀W₀ from PBE, by the DFT code, on the structure that r²SCAN+rVV10 relaxed in the DFT code, with the screening's full dependence on frequency and without spin–orbit coupling or phonons."], "by_quantity": ["band gap, least direct gap: G₀W₀ from PBE"], "in_general": "One step of many-body perturbation theory corrects a starting functional's band edges for screened exchange and correlation. Excitons, phonons and spin–orbit coupling, which usually lower absorption edges, are left out. Started from r²SCAN it averaged 0.1 eV above 24 simple solids' measured gaps, and started from HSE06 0.3, scattering by 0.2. From r²SCAN, shallow filled d levels left gaps too narrow, by 1.4 eV in CuCl and 0.5 in ZnO, probably partly because our basis is incomplete. The DFT code calculates the quasiparticle levels. Our own scripts extrapolate them in plane waves and k-points, interpolate the corrections onto the crystal's denser bands, and for heavy atoms may estimate spin–orbit coupling from its effect in r²SCAN.", "caveats": ["One step of GW depends on its start. From PBE it usually leaves gaps too narrow, most with shallow filled d levels, or where it more than doubles PBE's gap."]}, "notes": ["G₀W₀ from PBE, by the DFT code, on the structure that r²SCAN+rVV10 relaxed in the DFT code, with the screening's full dependence on frequency and without spin–orbit coupling or phonons."], "caution": "Some of these results are doubtful; see the notes after them.", "structure": {"cell": {"a": 4.831, "b": 12.653, "c": 4.711}, "sites": [["In", "4c", 0, 0.0995, 0.25], ["I", "4c", 0, 0.353, 0.25]], "relaxed_in": "r²SCAN+rVV10", "starting_structure": "a measured one from the Crystallography Open Database"}, "values": {"band_gap_by_G₀W₀_from_PBE_in_eV": 1.77, "least_direct_gap_by_G₀W₀_from_PBE_in_eV": 1.92, "excess_of_the_least_direct_gap_over_the_band_gap_by_G₀W₀_from_PBE_in_eV": 0.15}, "notes_on_the_results": {"notes": ["Band gap by G₀W₀: 1.77 eV, indirect, from a point near k = (0.42, 1, 0) to a point near k = (0, 1, 0.32). The least direct gap is 1.92 eV, at a point near k = (0, 1, 0.32). Here k is in the reciprocal axes of the conventional cell.", "In PBE, G₀W₀'s two edge states lie 1.04 eV apart. With bare exact exchange in place of PBE's exchange and correlation they would lie 5.0 eV apart, so screening takes back 3.2 eV. The quasiparticles' weights Z are 0.77 at the top and 0.78 at the bottom.", "Convergence: 162 k-points, with the screening and the empty bands cut off at 100 eV, give an unconverged 1.61 eV. Extrapolating the mesh, from 75 and 162 points, changes that by +0.01 eV. Extrapolating the basis, by runs with harder PAW files and cutoffs of up to 260 eV on a coarser mesh, and by a remainder that is fitted to higher cutoffs in small cells, changes it by +0.15 eV. An edge lies between the mesh's points, where the correction is interpolated. The numerical error is about ±0.07 eV, mostly from the basis.", "Spin–orbit coupling narrows r²SCAN's gap by 0.04 eV."], "on_the_method": {"caveats": ["An edge lies between the mesh's points, where the correction is interpolated. The numerical error is about ±0.07 eV, mostly from the basis."], "uncertainty_of_the_calculation": {"band gap": "0.07 eV"}}}, "run_times": {"this_calculation": ["G₀W₀@PBE quasiparticle energies with their ground state, 5 runs (4 atoms): from 44 s (2×2×2 k-mesh, 357 bands, 100 eV screening cutoff) to 9.1 min (2×2×2 k-mesh, 1,409 bands, 260 eV screening cutoff) on 4 vCPUs (AMD EPYC), summing to 21 min.", "G₀W₀@PBE quasiparticle energies with their ground state (4 atoms, 162 k-points, 357 bands, 100 eV screening cutoff): 5.6 min on 16 vCPUs (AMD EPYC).", "r²SCAN+rVV10 single point with band energies (4 atoms, 75 k-points, bands at 52 k-points): 6 s on 4 vCPUs (Intel Xeon 6975P-C).", "r²SCAN single point, 2 runs (4 atoms): 2 s (75 k-points) and 6 s (256 k-points) on 4 vCPUs.", "r²SCAN single point with band energies, 4 runs (4 atoms, 75 k-points): from 2 s (bands at 4 k-points) to 11 s (bands at 21 k-points) on 4 vCPUs, summing to 27 s.", "r²SCAN+SOC single point with band energies (4 atoms, 75 k-points, with a search for the band edges over many further k-points): 2.1 min on 4 vCPUs (Intel Xeon 6975P-C).", "Together these used 3.1 vCPU-hours."]}}